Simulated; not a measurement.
{"formula": "C12H19BiCl2N2", "space_group": "P-1", "property": "spin–orbit splittings at the band edges", "method": {"name": "r²SCAN with spin–orbit coupling", "program": "dft", "known_error": "In our tests on 11 semiconductors with no atom heavier than tellurium, r²SCAN's split-off energies were typically 5% under the measured ones (in Carrier and Wei, arXiv:cond-mat/0403409), while its gaps are usually too narrow, and its spin splittings have had only one test against measurement (Sakano et al., arXiv:1205.3005)."}, "notes": ["The bands, and so the gap, were made self-consistent with spin–orbit coupling, with no atom moved.", "The crystal has an inversion, which with time reversal keeps every level twofold, so no band's spins are split.", "Coordinates of k are in the reciprocal axes of the conventional cell.", "The remaining notes are on the crystal's structure and ground state.", "Without spin–orbit coupling, the gap in r²SCAN+rVV10 of a compound of Pb, Bi or Po can be far wider than the real one, as it is in PbTe and Bi₂Te₃.", "With spin–orbit coupling a gap in r²SCAN+rVV10 is usually too narrow, so it needn't be nearer the real one than the gap without."], "values": {"r²SCAN_gap_without_the_coupling_eV": 3.92, "r²SCAN_gap_with_the_coupling_eV": 3.65, "valence_top_at": "zone-boundary point k = (0, 0.5, 0)", "conduction_bottom_at": "zone-boundary point k = (0, 0, 0.5)", "valence_spin_splitting_meV": 0, "valence_spin_splitting_coefficient_α_eV_Å": 0, "conduction_spin_splitting_meV": 0, "conduction_spin_splitting_coefficient_α_eV_Å": 0}, "structure": {"cell": {"a": 8.143, "b": 10.122, "c": 10.248, "alpha": 66.32, "beta": 75.54, "gamma": 82.54}, "sites": [["N", "2i", 0.2095, 0.2253, 0.4335], ["N", "2i", 0.2822, 0.3389, 0.8356], ["H", "2i", 0.0069, 0.1466, 0.393], ["H", "2i", 0.032, 0.8396, 0.4331], ["H", "2i", 0.0327, 0.6819, 0.5922], ["H", "2i", 0.0614, 0.2295, 0.961], ["H", "2i", 0.0717, 0.4732, 0.8706], ["H", "2i", 0.2156, 0.441, 0.987], ["H", "2i", 0.2125, 0.9072, 0.0808], ["H", "2i", 0.2261, 0.3969, 0.2306], ["H", "2i", 0.2425, 0.7274, 0.9711], ["H", "2i", 0.2396, 0.1644, 0.0415], ["H", "2i", 0.2534, 0.0041, 0.4649], ["H", "2i", 0.2726, 0.8051, 0.7026], ["H", "2i", 0.2804, 0.2234, 0.2212], ["H", "2i", 0.2708, 0.5581, 0.7993], ["H", "2i", 0.4233, 0.3084, 0.2668], ["H", "2i", 0.4283, 0.0971, 0.4543], ["H", "2i", 0.4734, 0.577, 0.2475], ["H", "2i", 0.4848, 0.3074, 0.9415], ["H", "2i", 0.4785, 0.7655, 0.1957], ["C", "2i", 0.027, 0.2114, 0.4514], ["C", "2i", 0.1974, 0.2037, 0.938], ["C", "2i", 0.2052, 0.4603, 0.876], ["C", "2i", 0.2273, 0.943, 0.9635], ["C", "2i", 0.2262, 0.0896, 0.8751], ["C", "2i", 0.2435, 0.8412, 0.9011], ["C", "2i", 0.243, 0.1325, 0.7254], ["C", "2i", 0.2589, 0.8843, 0.7515], ["C", "2i", 0.2603, 0.031, 0.6628], ["C", "2i", 0.2897, 0.2928, 0.2782], ["C", "2i", 0.2921, 0.0829, 0.4993], ["C", "2i", 0.4648, 0.325, 0.8336], ["Bi", "2i", 0.2464, 0.3678, 0.5828], ["Cl", "2i", 0.0878, 0.6201, 0.2935], ["Cl", "2i", 0.4186, 0.683, 0.5144]], "relaxed_in": "r²SCAN+rVV10", "starting_structure": "a measured one from the Crystallography Open Database"}, "ground_state": {"method": "r²SCAN+rVV10", "program": "dft", "energy_above_hull_meV_per_atom": 164, "magnetic_order": "none"}, "notes_on_the_results": {"notes": ["Without the coupling, neither edge is a threefold level that lies clear of the other bands, so no split-off energy is given."]}, "run_times": {"this_property": ["r²SCAN single point, 2 runs (72 atoms): 5 s (12 k-points) and 34 s (60 k-points) on 16 vCPUs.", "r²SCAN single point with band energies, 2 runs (72 atoms, 12 k-points): 23 s (bands at 29 k-points) and 44 s (bands at 70 k-points) on 16 vCPUs (Intel Xeon).", "r²SCAN+SOC single point with band energies (72 atoms, 12 k-points, with a search for the band edges over many further k-points): 70 s on 16 vCPUs (Intel Xeon).", "Together these used 47 vCPU-minutes."]}}